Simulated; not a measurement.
{"formula": "CuWO4", "space_group": "P2_1/c", "property": "Bader charges", "method": {"name": "r²SCAN+U (U = 3 eV on Cu and 3 eV on W), with Bader's analysis of the density", "program": "our DFT code", "known_error": "In our tests on over 100 crystals, our DFT code's and VASP's mean charges of an element differed by 0.01 e in the median, and by about 0.3 e at most, in perchlorates, where our DFT code's match a calculation with all the electrons."}, "notes": ["Sites are numbered by element in the order of the structure's list, and are given only where an element's atoms differ by 0.05 e or more.", "A Bader charge is not an oxidation state: in a salt it's usually smaller, and in an alloy it also counts how the atoms share the space.", "Our own script averages the atoms' charges, and gives any maximum of the density on a bond between two like atoms of a non-metal or metalloid to those atoms.", "The values leave out spin–orbit coupling.", "The remaining notes are on the crystal's structure and ground state.", "In our tests on ten oxides and oxychlorides of divalent Cu, the gap in r²SCAN with a U missed measured ones by 0.4 eV on average, and was from 1.0 too narrow to 0.4 too wide.", "r²SCAN+U can choose the wrong magnetic order, or give one to a crystal that really has none."], "caution": "The crystal's structure or ground state is in some doubt; see the notes after the results.", "structure": {"cell": {"a": 5.396, "b": 4.64, "c": 5.604, "beta": 109.62}, "sites": [["Cu", "2a", 0, 0, 0], ["W", "2d", 0.5, 0, 0.5], ["O", "4e", 0.1904, 0.2016, 0.4142], ["O", "4e", 0.3566, 0.7107, 0.6821]], "relaxed_in": "r²SCAN+U (U = 3 eV on Cu and 3 eV on W)", "starting_structure": "a calculated one from the Open Quantum Materials Database"}, "values": {"mean_charges_e": {"Cu": 1.33, "W": 3.22, "O": -1.14}, "charges_of_unlike_sites_e": {"O1": -1.09, "O2": -1.18}, "mean_basin_volumes_Å3": {"Cu": 9.4, "W": 8.6, "O": 12.0}}, "ground_state": {"method": "r²SCAN+U", "program": "our DFT code", "energy_above_hull_meV_per_atom": 88, "magnetic_order": "antiferromagnetic"}, "notes_on_the_results": {"notes": ["The remaining notes are on the crystal's structure and ground state.", "The crystal lies 88 meV per atom above another structure of this formula, a measured one (COD 2101692) in space group P-1."]}, "run_times": {"this_property": ["Our DFT code, r²SCAN+U single point with Bader charges (24 atoms, 144 k-points, spin-polarised): 57 s on 16 vCPUs (AMD EPYC)."]}}